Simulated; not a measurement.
{"formula": "LiBr", "space_group": "Fm-3m", "property": "the optical frequencies, with the atoms that move in each", "method": {"name": "lattice dynamics at Γ, starting from the crystal as relaxed in PBE", "program": "our DFT code", "run_in": "PBE", "as_run": ["Our DFT code calculated the vibrations at Γ by perturbation theory in PBE, for the relaxed crystal."], "in_general": "The harmonic frequencies at the zone centre of the primitive cell are calculated in the ground state's own method and magnetic order, for a metal or an insulator. They leave out the longitudinal shift, anharmonicity and the rest of the zone, so they can't show that a crystal is stable. Against 15 or more crystals' measurements, r²SCAN's and HSE06's highest frequency was typically 2 or 3% off, more if soft. Our DFT code gives the force constants, or VASP the forces on displaced atoms, from which our own scripts take them. The scripts impose the crystal's symmetry and the acoustic sum rule, and find the modes."}, "notes": ["Our DFT code calculated the vibrations at Γ by perturbation theory in PBE, for the relaxed crystal."], "values": {"lowest_optical_vibration_at_Γ_in_cm⁻¹": 141, "highest_vibration_at_Γ_without_the_longitudinal_shift_in_cm⁻¹": 141}, "structure": {"cell": {"a": 5.51}, "sites": [["Li", "4a", 0, 0, 0], ["Br", "4b", 0.5, 0.5, 0.5]], "relaxed_in": "PBE", "starting_structure": "a measured one from the Crystallography Open Database"}, "notes_on_the_results": {"notes": ["Optical vibrations at Γ in cm⁻¹: 141 (×3). Its kinetic energy is 92% Li. In a polar crystal these are the transverse frequencies.", "Each element's frequency in cm⁻¹, if one of its atoms moved in every primitive cell, all in step, with the other atoms held, as a root mean square over sites and directions: Li 135 and Br 40. That leaves out the forces between an atom and its own copies, the nearest 3.9 Å away, so an atom that moved alone could be far faster. The root mean square of all the frequencies at Γ, with the three acoustic ones as zero, is 100 cm⁻¹."]}, "run_times": {"this_calculation": ["Our DFT code, PBE DFPT Γ-point phonons with their ground state (2 atoms, 6×6×6 k-mesh): 3 s on 4 vCPUs (Intel Xeon)."]}}